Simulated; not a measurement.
{"material": "amorphous Al₅₁Ta₂₅Zr₂₄ oxide", "family": "amorphous high-κ oxides", "design": {"base": "Al", "second": "Zr", "second_percent": 24, "third": "Ta", "third_percent": 25, "fourth": null, "fourth_percent": 0, "nitrogen": 0}, "nominal_atomic_percent": {"Al": 17.77, "O": 65.16, "Ta": 8.71, "Zr": 8.36}, "method": "The learned potential PET-MAD-S 1.6 cooled 6 melts of about 98 atoms (starting temperature 4000 to 4400 K) at 88 to 97 K/ps, with its pressure corrected to DFT's, to 45% of their starting temperature, and then to 300 K in a few ps. r²SCAN+rVV10 then relaxed each glass's atoms and volume at 0 K. Springs kept the hot anions from pairing. So fast a quench leaves more disorder than a real glass has, and the composition may really crystallise or unmix. VASP then calculated the cells in r²SCAN+rVV10 at one k-point, without spin. A cell counts as relaxed if no force is over 0.15 eV/Å. A learned potential proposes how the ions follow a strain or a field, and directions in which it slides are pinned. That can leave one cell's modulus a fifth too high. The moduli are Voigt's averages, an upper bound. Neighbours are counted within 1.32 times the cation's usual distance to its three nearest anions, and their means are over the cations. The mean bond length averages each kind of bond's median. The formation energy is from the elements' crystals and molecules, whose runs had their own cutoff and k-meshes, with no correction. The electrons' responses are plain r²SCAN's. The spectrum is of independent electrons on a finer mesh, with the empty bands raised by HSE06's shift. Tauc's line is fitted where α is 30,000 to 200,000 per cm, and no gap is given where it ends well below the cells' lowest transitions. The index is at 633 nm, from ε∞ in a finite field, with that spectrum's dispersion.", "check_against_measurements": {"summary": "Against measurements on dense films and bulk glasses of oxides and oxynitrides, this method's mean error, and its root-mean-square error in a change, were: density 1% low and 5% (45 cases); Young's modulus 18% low and 21% (29 cases); index 1% high and 3% (34 cases); dielectric constant κ 3% low and 37% (76 cases); Tauc gap 13% low and 23% (31 cases, and 1 with no value). Over amorphous materials of all sorts, they were 1% high and 2% for 50 bond lengths, and 1% high and 13% for 53 coordination numbers. No formation energy or thermal conductivity was compared.", "properties": {"density": {"bar": "met", "least_change_taken_as_resolved": "12%"}, "Young's modulus": {"bar": "missed, with an error in a change of 21% (23% among films), against a bar of 11% and 64% for predicting no change", "least_change_taken_as_resolved": "26%"}, "refractive index": {"bar": "missed, with an error in a change of 4.1% among films, against a bar of 3.5% and 19% for predicting no change", "least_change_taken_as_resolved": "7%"}, "dielectric constant κ": {"bar": "missed, with an error in a change of 37% (45% among films), against a bar of 15% and 90% for predicting no change", "least_change_taken_as_resolved": "57%"}, "Tauc gap": {"bar": "missed, with an error in a change of 23%, against a bar of 9% and 39% for predicting no change", "least_change_taken_as_resolved": "26%"}, "mean bond length": {"bar": "missed, with an error in a change of 2.7% among films, against a bar of 2% and 22% for predicting no change", "least_change_taken_as_resolved": "4%"}, "mean coordination number": {"bar": "missed, with an error in a change of 13% (15% among films), against a bar of 10% and 69% for predicting no change", "least_change_taken_as_resolved": "17%"}}}, "density_g_per_cm3": {"mean": 5.423, "standard_error": 0.075, "cells": 6}, "youngs_modulus_gpa": {"mean": 140.771, "standard_error": 8.479, "cells": 6}, "refractive_index": {"mean": 1.954, "standard_error": 0.02, "cells": 4}, "static_dielectric_constant": {"mean": 14.438, "standard_error": 0.961, "cells": 4}, "tauc_gap_ev": {"mean": 5.079, "standard_error": 0.047, "cells": 4}, "mean_coordination": {"mean": 5.388, "standard_error": 0.063, "cells": 6}, "mean_bond_length_angstrom": {"mean": 1.951, "standard_error": 0.007, "cells": 6}, "formation_energy_ev_per_atom": {"mean": -3.267, "standard_error": 0.008, "cells": 6}, "reuss_lower_bound_on_youngs_modulus_gpa": 129.036, "neighbours": {"Al": {"O": {"number": 4.629, "median_distance_angstrom": 1.807}}, "O": {"Al": {"number": 1.262, "median_distance_angstrom": 1.807}, "Ta": {"number": 0.774, "median_distance_angstrom": 1.982}, "Zr": {"number": 0.847, "median_distance_angstrom": 2.138}}, "Ta": {"O": {"number": 5.843, "median_distance_angstrom": 1.982}}, "Zr": {"O": {"number": 6.52, "median_distance_angstrom": 2.138}}}, "spectrum": {"note": "Near and below the gap it includes the defect states that so fast a quench leaves.", "photon_energy_ev": [4.1, 4.6, 5.1, 5.6, 6.1, 6.6, 7.1, 7.6, 8.1], "epsilon_2": [0.0, 0.0, 0.043, 0.41, 1.394, 2.641, 3.564, 3.884, 3.876]}, "notes_on_the_results": {"remarks": ["HSE06's highest filled and lowest empty levels at Γ, which may be a defect's, lie 5.02, 4.99, 5.19, 5.29 eV apart in the cells. It puts the six levels on each side of the gap 1.14 eV further apart, on average, than r²SCAN does.", "Tauc's line is fitted to the cells' mean r²SCAN spectrum of independent electrons, raised by that much, where α is 30,000 to 200,000 cm⁻¹. α first reaches 10,000 cm⁻¹ at 5.25 eV and 100,000 cm⁻¹ at 5.85 eV.", "The cells' own indices are 1.987, 1.990, 1.922, 1.919, and those cells' mean density is 5.413 g/cm³."]}, "run_times": ["melt and quench on the learned potential PET-MAD-S 1.6 (with VASP's single points, to correct its pressure), 6 runs (97 to 100 atoms): 5,666 to 6,826 s each on 4 vCPUs (AMD EPYC).", "r²SCAN+rVV10 relaxation in VASP, 6 runs (97 to 100 atoms): 208 to 1,193 s each on 16 vCPUs (AMD EPYC, Intel Xeon).", "r²SCAN response to a field in VASP, 4 runs (97 to 100 atoms): 681 to 1,094 s each on 16 vCPUs (AMD EPYC, Intel Xeon).", "r²SCAN+rVV10 force constants in VASP, 4 runs (97 to 100 atoms): 351 to 567 s each on 16 vCPUs (AMD EPYC).", "r²SCAN+rVV10 elastic constants in VASP, 6 runs (97 to 100 atoms): 543 to 970 s each on 16 vCPUs (AMD EPYC, Intel Xeon).", "HSE06 levels in VASP, 4 runs (97 to 100 atoms): 129 to 170 s each on 16 vCPUs (Intel Xeon).", "r²SCAN optical spectrum in VASP, 4 runs (97 to 100 atoms): 385 to 429 s each on 16 vCPUs (AMD EPYC, Intel Xeon)."]}